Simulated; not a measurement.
{"material": "amorphous SiO₂/largely crystalline HfO₂ with an oxide layer of 75% Ta and 25% Pr", "family": "dipole layers between amorphous silica and largely crystalline hafnia", "design": {"dopant": "Pr", "codopant": "Ta", "share": 75}, "added_cations_1e14_per_cm2": {"Pr": 1.81, "Ta": 5.44}, "method": "Learned potentials made this structure. NEP89 quenched the two films, and PET-MAD relaxed them, and then, with every mass set to 25 u, melted the middle of the stack at 5000 K, held it at 3200 K for 4.5 ps, cooled it to 1400 K in 9 ps and then to 100 K, and relaxed it. r²SCAN in our DFT code at 500 eV (PAW, Γ point, dipole correction) then relaxed it for up to 12 steps, towards 0.12 eV/Å. Atoms tagged 0 stayed where the potentials put them, and those tagged 2 moved as one body. The undoped stacks' and crystalline oxides' values were calculated beforehand in our DFT code, with the same PAW files. A threshold shift is the vacuum step of a blank, which is the same stack with a layer of HfO₂, less this stack's. The learned potential is poor for open 4f shells, so it melted La in place of Pr, and only the DFT relaxation tells the two apart. There Pr is trivalent, with its 4f electrons held in the core, so their levels are left out of the gap.", "check_against_measurements": "This method missed its check: for six elements, differences between mean shifts were 0.32 V off, where 0.25 was allowed and predicting no change gives 0.44. That supports a large change's direction, and not its size. The other quantities are unchecked. No measured shift was compared for Pr.", "limits": "There is no silicon channel, gate metal or fixed charge, and the layer was put at the interface by hand. The potentials have no explicit long-range electrostatics. PET-MAD's energies favour large dipoles more than r²SCAN's do, so it probably exaggerates differences between layers. The slab's free faces can set its gap. The melt's height is fixed by an assumed volume for each oxide, which the added thickness mostly repeats.", "note": "This is one small glass. Its step scatters from glass to glass by 0.6 to 1.2 V, depending on the layer, so only the mean of many is a prediction. A state's shares are as our DFT code divides it among the atoms, and another division would give other shares.", "caution": "Some of these results are doubtful; see the notes after them.", "zero_of_the_shifts": "The blank only adds HfO₂ to HfO₂, which should shift nothing, yet its vacuum step lies 0.26 ± 0.05 V from that of the stack with no layer, for an unknown cause. So the zero of these shifts is unsure by about that much, and those from the blank were mostly more negative than the measured ones. This layer's mean shift is negative from the blank and positive from the stack with no layer, so the calculation doesn't show which way it moves a threshold.", "threshold_shift_of_all_cells_V": {"mean": -0.26, "standard_error": 0.074, "cells": 127, "mean_from_the_stack_with_no_layer": 0.009}, "r2SCAN": {"vacuum_step_hafnia_less_silica_eV": -1.735, "slab_gap_eV": 4.187, "highest_filled_state_shares": {"O": 0.95, "Si": 0.02, "Hf": 0.01, "Ta": 0.01, "Pr": 0.01}, "lowest_empty_state_shares": {"O": 0.38, "Si": 0.0, "Hf": 0.51, "Ta": 0.09, "Pr": 0.01}, "threshold_shift_V": -0.042, "largest_force_left_eV_per_angstrom": 0.064, "dopants": {"Pr": {"effective_coordination_number": 5.59, "oxygen_bond_angstrom": 2.433, "share_of_its_oxygens_on_Si": 0.36, "share_of_its_oxygens_on_Hf": 0.55}, "Ta": {"effective_coordination_number": 5.12, "oxygen_bond_angstrom": 1.939, "share_of_its_oxygens_on_Si": 0.37, "share_of_its_oxygens_on_Hf": 0.44}}, "Si_O_Si_bridges": 42, "oxygens_on_one_Si": 12, "O_O_bonds": 0}, "structure_from_the_learned_potentials": {"cell_angstrom": [10.5, 10.5, 30.0], "elements": "O O Si O Si Si Si O O O O Si O O O O O O O Si O Si O Si O Si Si O O Si O Si O O O O O Si O O Si O Si Si O O Si O O O O Si Si O O O Si O Si O O O O O O O O Si O Si Si O O O O O Hf O O Hf Hf Hf O O Hf O O O O O Hf O O Hf Hf Hf Hf O O O O O Hf O Hf O O O Hf O O O O O O O Hf Hf Hf Hf Hf O Hf Hf O O O O O O Hf O O Hf O O O Hf O O Hf O O O O O O O Ta Pr O O O O O O Ta O O Pr Ta Ta O O O O Ta Ta O O", "tags": "10101110010010010110101010010010010000111011101000000100111001110110001011212111111121122221121212111121122121122222111111212111111121111221111111111111111111111111111111", "positions_angstrom": [[3.426, 1.166, 9.984], [4.858, 1.587, 7.638], [5.091, 7.034, 9.485], [4.294, 5.002, 6.716], [0.193, 2.195, 12.342], [2.806, 0.593, 11.403], [1.511, 8.76, 12.726], [9.667, 4.363, 6.12], [8.791, 8.791, 8.264], [1.505, 1.533, 11.714], [9.619, 6.216, 7.784], [8.195, 3.984, 6.741], [4.434, 6.202, 10.66], [8.882, 0.385, 5.169], [7.023, 5.058, 6.385], [8.273, 4.8, 10.807], [2.601, 3.229, 5.905], [0.151, 2.371, 13.938], [7.739, 2.247, 10.419], [2.325, 1.642, 6.005], [10.418, 8.67, 12.377], [7.65, 1.052, 6.015], [6.026, 8.648, 12.946], [9.894, 7.629, 8.52], [5.204, 8.773, 15.477], [5.708, 5.776, 6.973], [1.197, 8.036, 6.244], [9.833, 6.113, 12.383], [0.794, 8.129, 7.842], [0.125, 5.529, 6.69], [5.881, 8.286, 10.201], [8.999, 10.402, 8.27], [2.305, 1.253, 7.608], [3.928, 0.611, 12.568], [0.942, 1.291, 5.263], [7.701, 0.554, 7.567], [5.988, 5.991, 8.561], [3.509, 1.893, 8.515], [7.199, 10.339, 11.362], [5.754, 5.363, 13.025], [2.476, 5.796, 13.467], [0.524, 9.231, 5.392], [6.744, 8.771, 11.499], [6.451, 8.357, 14.502], [1.586, 9.58, 14.138], [8.339, 3.732, 8.338], [9.62, 7.5, 11.593], [3.242, 3.494, 8.525], [4.696, 9.592, 7.081], [5.389, 7.23, 6.311], [7.774, 2.646, 5.962], [4.857, 0.524, 6.38], [4.173, 8.086, 6.989], [5.966, 4.003, 10.079], [3.883, 7.493, 8.483], [3.593, 0.827, 5.396], [7.547, 3.738, 9.816], [6.699, 6.788, 14.793], [9.19, 4.633, 12.145], [1.544, 5.079, 7.35], [6.196, 0.616, 5.482], [9.35, 1.165, 12.214], [3.103, 4.772, 12.356], [10.153, 7.392, 10.08], [0.556, 6.672, 5.624], [9.307, 0.307, 9.784], [2.035, 7.231, 12.856], [10.387, 0.167, 5.749], [2.803, 8.039, 6.128], [2.924, 4.26, 7.12], [8.35, 0.886, 10.937], [10.269, 0.291, 7.36], [7.552, 2.745, 20.449], [8.69, 0.751, 21.99], [6.148, 4.504, 23.007], [0.733, 0.666, 20.563], [1.874, 6.251, 23.984], [7.304, 5.871, 20.29], [8.518, 4.139, 13.515], [1.526, 6.664, 20.309], [7.625, 2.051, 18.559], [3.686, 7.588, 17.873], [5.988, 0.993, 18.222], [3.243, 8.05, 19.991], [9.559, 1.002, 23.762], [9.167, 0.832, 18.912], [10.321, 3.101, 19.611], [6.147, 1.004, 23.014], [8.345, 2.752, 24.108], [3.203, 8.002, 23.945], [7.036, 6.257, 22.389], [2.85, 2.47, 14.117], [8.915, 6.9, 16.676], [1.874, 9.748, 23.987], [4.115, 8.009, 22.124], [7.037, 2.753, 22.389], [1.6, 2.543, 20.45], [8.343, 6.246, 24.104], [9.284, 8.721, 18.733], [5.159, 3.58, 14.802], [2.319, 8.388, 16.654], [2.752, 9.729, 22.12], [9.561, 4.503, 23.749], [4.509, 5.94, 17.05], [5.258, 0.002, 16.447], [3.199, 1.0, 23.935], [0.122, 2.744, 23.046], [6.989, 9.371, 17.418], [7.037, 9.754, 22.392], [8.551, 4.498, 22.067], [5.005, 6.247, 21.612], [8.342, 9.748, 24.115], [0.121, 6.25, 23.048], [0.121, 9.748, 23.057], [6.146, 8.004, 23.016], [0.834, 4.497, 24.822], [4.095, 4.483, 22.06], [4.152, 1.002, 22.136], [6.299, 5.516, 18.425], [5.957, 9.433, 19.201], [0.162, 1.875, 17.805], [5.224, 2.796, 12.292], [9.559, 8.002, 23.758], [9.582, 9.856, 20.45], [3.201, 4.504, 23.934], [4.161, 9.638, 18.182], [8.686, 2.03, 16.729], [5.134, 9.71, 21.274], [8.631, 8.202, 21.963], [5.061, 2.772, 21.63], [3.176, 4.364, 18.265], [7.474, 9.845, 20.377], [0.834, 1.002, 24.831], [8.917, 4.545, 20.079], [10.103, 9.758, 16.108], [6.012, 1.032, 14.867], [2.543, 6.45, 22.093], [1.873, 2.749, 23.982], [0.832, 7.997, 24.829], [0.773, 8.571, 20.394], [2.255, 9.949, 19.791], [6.627, 4.928, 16.474], [5.002, 4.21, 19.018], [2.655, 2.702, 22.196], [2.931, 3.826, 16.364], [2.602, 4.477, 20.399], [10.363, 3.593, 11.631], [2.044, 2.662, 18.507], [4.619, 1.938, 13.802], [8.802, 0.849, 14.718], [1.019, 1.435, 16.001], [3.251, 1.122, 20.295], [2.248, 9.55, 11.497], [10.303, 5.892, 20.03], [7.805, 9.175, 14.948], [3.43, 0.423, 15.844], [1.54, 3.303, 15.247], [1.293, 4.973, 14.264], [2.285, 6.202, 18.457], [8.812, 4.791, 15.723], [1.73, 10.046, 16.011], [5.322, 5.404, 15.07], [5.653, 7.488, 18.8], [0.218, 3.706, 16.649], [3.629, 6.134, 14.569], [1.36, 0.01, 18.037], [4.899, 4.614, 11.627], [8.766, 8.681, 16.982], [7.971, 4.158, 18.328], [8.063, 7.864, 11.56]]}, "structure_after_r2SCAN": {"cell_angstrom": [10.5, 10.5, 30.0], "elements": "O O Si O Si Si Si O O O O Si O O O O O O O Si O Si O Si O Si Si O O Si O Si O O O O O Si O O Si O Si Si O O Si O O O O Si Si O O O Si O Si O O O O O O O O Si O Si Si O O O O O Hf O O Hf Hf Hf O O Hf O O O O O Hf O O Hf Hf Hf Hf O O O O O Hf O Hf O O O Hf O O O O O O O Hf Hf Hf Hf Hf O Hf Hf O O O O O O Hf O O Hf O O O Hf O O Hf O O O O O O O Ta Pr O O O O O O Ta O O Pr Ta Ta O O O O Ta Ta O O", "tags": "10101110010010010110101010010010010000111011101000000100111001110110001011212111111121122221121212111121122121122222111111212111111121111221111111111111111111111111111111", "positions_angstrom": [[3.438, 1.129, 9.943], [4.858, 1.587, 7.638], [5.086, 7.013, 9.494], [4.294, 5.002, 6.716], [0.25, 2.151, 12.3], [2.799, 0.464, 11.294], [1.616, 8.63, 12.549], [9.667, 4.363, 6.12], [8.791, 8.791, 8.264], [1.52, 1.415, 11.664], [9.619, 6.216, 7.784], [8.195, 3.984, 6.741], [4.486, 6.119, 10.65], [8.882, 0.385, 5.169], [7.023, 5.058, 6.385], [8.212, 4.731, 10.781], [2.601, 3.229, 5.905], [0.271, 2.359, 13.894], [7.754, 2.194, 10.431], [2.325, 1.642, 6.005], [10.495, 8.532, 12.384], [7.65, 1.052, 6.015], [6.056, 8.578, 12.975], [9.894, 7.629, 8.52], [5.533, 8.566, 15.623], [5.708, 5.776, 6.973], [1.197, 8.036, 6.244], [9.823, 6.007, 12.346], [0.794, 8.129, 7.842], [0.125, 5.529, 6.69], [5.879, 8.26, 10.226], [8.999, 10.402, 8.27], [2.305, 1.253, 7.608], [3.954, 0.352, 12.418], [0.942, 1.291, 5.263], [7.701, 0.554, 7.567], [5.988, 5.991, 8.561], [3.509, 1.893, 8.515], [7.234, 10.288, 11.397], [5.888, 5.046, 12.799], [2.657, 5.701, 13.322], [0.524, 9.231, 5.392], [6.758, 8.719, 11.517], [6.637, 8.145, 14.448], [1.839, 9.501, 13.906], [8.339, 3.732, 8.338], [9.63, 7.416, 11.588], [3.242, 3.494, 8.525], [4.696, 9.592, 7.081], [5.389, 7.23, 6.311], [7.774, 2.646, 5.962], [4.857, 0.524, 6.38], [4.173, 8.086, 6.989], [5.936, 3.852, 9.869], [3.883, 7.493, 8.483], [3.593, 0.827, 5.396], [7.535, 3.658, 9.772], [6.852, 6.56, 14.55], [9.183, 4.529, 12.07], [1.544, 5.079, 7.35], [6.196, 0.616, 5.482], [9.398, 1.114, 12.207], [3.122, 4.613, 12.195], [10.156, 7.351, 10.073], [0.556, 6.672, 5.624], [9.325, 0.281, 9.786], [2.188, 7.125, 12.703], [10.387, 0.167, 5.749], [2.803, 8.039, 6.128], [2.924, 4.26, 7.12], [8.371, 0.838, 10.946], [10.269, 0.291, 7.36], [8.089, 2.746, 20.138], [9.242, 0.72, 21.669], [6.708, 4.486, 22.688], [1.248, 0.656, 20.194], [2.433, 6.232, 23.665], [7.863, 5.888, 19.964], [8.546, 3.973, 13.424], [2.106, 6.644, 19.971], [8.027, 2.056, 18.245], [4.248, 7.594, 17.435], [6.337, 1.028, 17.98], [3.816, 8.03, 19.709], [10.118, 0.983, 23.443], [9.587, 0.837, 18.634], [10.855, 3.076, 19.41], [6.706, 0.985, 22.696], [8.904, 2.733, 23.79], [3.763, 7.984, 23.627], [7.596, 6.238, 22.07], [3.034, 2.368, 13.878], [8.723, 6.692, 16.73], [2.433, 9.729, 23.669], [4.653, 7.981, 21.804], [7.596, 2.734, 22.071], [2.155, 2.525, 20.172], [8.902, 6.228, 23.786], [9.748, 8.664, 18.441], [5.392, 3.238, 14.575], [2.728, 8.368, 16.387], [3.284, 9.708, 21.81], [10.12, 4.484, 23.43], [5.035, 5.875, 16.731], [5.593, 0.01, 16.256], [3.759, 0.981, 23.616], [0.682, 2.726, 22.727], [7.494, 9.548, 17.191], [7.596, 9.735, 22.074], [9.116, 4.487, 21.746], [5.57, 6.232, 21.313], [8.902, 9.729, 23.796], [0.681, 6.231, 22.73], [0.68, 9.729, 22.738], [6.706, 7.985, 22.697], [1.393, 4.479, 24.503], [4.671, 4.468, 21.743], [4.707, 0.993, 21.832], [6.902, 5.576, 17.998], [6.392, 9.461, 18.965], [0.638, 1.824, 17.654], [5.18, 2.562, 12.065], [10.118, 7.984, 23.439], [10.109, 9.823, 20.124], [3.761, 4.485, 23.615], [4.553, 9.66, 17.953], [9.025, 2.026, 16.433], [5.672, 9.706, 20.995], [9.213, 8.205, 21.642], [5.626, 2.749, 21.31], [3.755, 4.346, 17.996], [7.982, 9.782, 20.063], [1.393, 0.984, 24.512], [9.457, 4.55, 19.752], [10.423, 9.585, 15.843], [6.373, 0.783, 14.573], [3.097, 6.416, 21.776], [2.432, 2.73, 23.663], [1.392, 7.978, 24.51], [1.313, 8.536, 20.054], [2.8, 9.908, 19.469], [6.952, 4.539, 16.149], [5.602, 4.282, 18.716], [3.235, 2.689, 21.895], [3.334, 3.851, 16.083], [3.187, 4.451, 20.084], [10.372, 3.512, 11.534], [2.576, 2.622, 18.238], [4.752, 1.652, 13.616], [8.918, 0.679, 14.573], [1.451, 1.384, 15.816], [3.786, 1.085, 20.008], [2.217, 9.43, 11.258], [10.895, 5.847, 19.687], [8.062, 8.884, 14.786], [3.823, 0.343, 15.442], [1.867, 3.252, 15.085], [1.463, 4.933, 14.171], [2.892, 6.194, 18.136], [9.174, 4.571, 15.554], [2.03, 9.978, 15.751], [5.583, 5.089, 14.823], [6.189, 7.541, 18.422], [0.62, 3.628, 16.549], [3.894, 5.953, 14.351], [1.786, -0.061, 17.758], [4.894, 4.405, 11.445], [9.058, 8.526, 16.763], [8.505, 4.139, 18.008], [8.084, 7.819, 11.574]]}, "notes_on_the_results": {"known_limit": "Where our DFT code holds a lanthanide's 4f shell in the core, it uses pslibrary's PAW files with an added f projector. That projector was set by agreement with VASP, so a repeat in VASP isn't wholly independent. "}, "run_times": ["melt and quench of 2 cells with the learned potential PET-MAD, 64 runs (170 atoms): 3,091 to 5,997 s each on 4 vCPUs (AMD EPYC, Intel Xeon).", "r²SCAN relaxation in our DFT code, 128 runs (170 atoms): 136 to 836 s each on 16 vCPUs (AMD EPYC, Intel Xeon).", "HSE06 single point in our DFT code, 4 runs (170 atoms): 491 to 578 s each on 16 vCPUs (AMD EPYC)."]}